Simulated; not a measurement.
{"formula": "C10H18AuClCuN4O4", "space_group": "C222_1", "property": "orbital make-up of the electronic states", "method": {"name": "r²SCAN+rVV10, with Löwdin's projections of the states", "program": "our DFT code", "known_error": "In our tests on 61 crystals, our DFT code and VASP agreed within 0.05 eV on a centre and 1 point on a share nine times in ten, but another choice of orbitals often changes a share by 10 to 60% of itself, and typically moves a centre by 0.1 eV, or by 0.3 for an early metal's d and 0.7 for a metal's p."}, "notes": ["Our DFT code projects the states on free atoms' orbitals, made orthogonal by Löwdin's method, and our own script averages over energy, so counts and shares are approximate.", "A shell's centre is the mean energy of the middle 80% of its filled states, over all its element's atoms, and its marks are the means around their 10% and 90% points. Its count includes its share of the bonds, so a formally empty shell has one too.", "What a shell has below the lowest energy that is counted, as in the 2s bands of N, O and F, is left out, so its count can be short.", "Energies are from the valence-band top, and states are counted down to −12 eV. A shell may have gaps between its marks, so its centre is a mean and needn't be a level. Weight in a distant band can pull a mark far out, and the centre too.", "The shares of the highest filled and the lowest empty state are means over any states that are degenerate with them. Those within 0.3 eV can differ, since a flatter band nearby can outweigh that state.", "The rest of the states lies in shells that aren't named, such as most elements' outer s, or in no orbital, as between the atoms. Most metals' empty p shells aren't projected on, so their neighbours' counts and shares take in part of that weight.", "These states are calculated without spin–orbit coupling, which would split Au 5d.", "The remaining notes are on the crystal's structure and ground state.", "Without a U, the gap in r²SCAN+rVV10 of a compound with moments on an open d shell can be several times too narrow.", "r²SCAN+rVV10 can choose the wrong magnetic order, or give one to a crystal that really has none."], "caution": "The crystal's structure or ground state is in some doubt; see the notes after the results.", "values": {"filled_shells": {"N 2p": {"electrons_per_atom": 3.7, "centre_eV": -4.81, "lower_mark_eV": -8.3, "upper_mark_eV": -1.8}, "H 1s": {"electrons_per_atom": 0.7, "centre_eV": -5.06, "lower_mark_eV": -9.7, "upper_mark_eV": -2.5}, "Cu 3d": {"electrons_per_atom": 9.3, "centre_eV": -2.14, "lower_mark_eV": -4.8, "upper_mark_eV": -0.8}, "Au 5d": {"electrons_per_atom": 9.5, "centre_eV": -2.92, "lower_mark_eV": -5.9, "upper_mark_eV": -1.8}, "C 2p": {"electrons_per_atom": 2.9, "centre_eV": -4.77, "lower_mark_eV": -8.4, "upper_mark_eV": -2.4}, "O 2p": {"electrons_per_atom": 4.7, "centre_eV": -4.11, "lower_mark_eV": -8.8, "upper_mark_eV": -1.6}, "Cl 3p": {"electrons_per_atom": 1.4, "centre_eV": -8.66, "lower_mark_eV": -8.8, "upper_mark_eV": -6.8}}, "shares_within_0.3_eV_of_the_valence_band_top_percent": {"N 2p": 45, "Cu 3d": 29, "C 2p": 8, "H 1s": 5, "the rest": 12}, "shares_within_0.3_eV_of_the_conduction_band_bottom_percent": {"Cu 3d": 55, "N 2p": 27, "C 2p": 4, "H 1s": 3, "the rest": 12}, "shares_of_the_highest_filled_state_percent": {"N 2p": 45, "Cu 3d": 29, "C 2p": 8, "H 1s": 5, "the rest": 12}, "shares_of_the_lowest_empty_state_percent": {"Cu 3d": 55, "N 2p": 27, "C 2p": 4, "H 1s": 2, "the rest": 12}}, "structure": {"cell": {"a": 7.033, "b": 17.453, "c": 12.605}, "sites": [["N", "8c", 0.0143, 0.1468, 0.1415], ["N", "8c", 0.0188, 0.3125, 0.1417], ["H", "8c", 0.0372, 0.2447, 0.4926], ["H", "8c", 0.0389, 0.3442, 0.5182], ["H", "8c", 0.0436, 0.4557, 0.4452], ["H", "8c", 0.01, 0.4205, 0.8482], ["H", "8c", 0.1625, 0.3153, 0.1294], ["H", "8c", 0.1754, 0.4553, 0.1233], ["H", "8c", 0.1947, 0.4683, 0.6966], ["H", "8c", 0.1961, 0.3832, 0.3011], ["H", "8c", 0.2305, 0.3014, 0.4479], ["Cu", "4b", 0, 0.2262, 0.25], ["Au", "4a", 0.0119, 0, 0], ["C", "8c", 0.0123, 0.0928, 0.0882], ["C", "8c", 0.0202, 0.4563, 0.1338], ["C", "8c", 0.0392, 0.4716, 0.6938], ["C", "8c", 0.0403, 0.3846, 0.3059], ["C", "8c", 0.0774, 0.3001, 0.4607], ["O", "8c", 0.0567, 0.1758, 0.6617], ["O", "8c", 0.1576, 0.2725, 0.7819], ["Cl", "4b", 0, 0.7757, 0.25]], "relaxed_in": "r²SCAN+rVV10", "starting_structure": "a measured one from the Crystallography Open Database"}, "ground_state": {"method": "r²SCAN+rVV10", "program": "our DFT code", "energy_above_hull_meV_per_atom": 423, "magnetic_order": "antiferromagnetic", "kind_of_order_is_decided_in_this_method": false}, "notes_on_the_results": {"notes": ["The remaining notes are on the crystal's structure and ground state.", "The magnetic order is undecided, since the lowest states are too close to rank with confidence. The spins lie 7.0 Å or more apart and hardly couple, so they would be paramagnetic at all but the lowest temperatures.", "The gap depends on the order: in r²SCAN+rVV10 and on the same k-points, another state, with a net moment of 1.0 μB per formula unit, has a gap that is 0.09 eV narrower."]}, "run_times": {"this_property": ["Our DFT code, r²SCAN+rVV10 single point with density of states (78 atoms, 48 k-points, 405-point k-mesh for the density of states, spin-polarised): 15 min on 16 vCPUs (AMD EPYC)."]}}